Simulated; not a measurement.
{"step": "CH3OH* → CH2OH* + H*", "face": "MnP-type RhSi(011)", "about": "Part of a network of reactions for the thermal atomic layer deposition of RhSi on itself. The slab was cut from the crystal at rev-vdW-DF2's lattice (a = 5.570, b = 3.107, c = 6.393 Å), and is 7.0 Å thick, with its lowest 50% of atoms held and Si outermost. In rev-vdW-DF2 it had the lowest surface energy of 38 endings of 9 low-index faces that aren't polar, each in its smallest cell, at chemical potentials midway between those of the film's equilibria with its two neighbouring solids. In rev-vdW-DF2's tests of this slab with Cl, CO and an adatom, a finer k-mesh than the energies' moved an energy of adsorption by up to 0.02 eV (1.2%), and more held layers by 0.05 eV (3.8%), where the percentages are of those energies' mean size. The film is taken to be this form of the crystal, though it may grow in another, or be amorphous.", "method": "Plane-wave PAW DFT in our DFT code. rev-vdW-DF2 made the structures and vibrations, from starts that learned potentials proposed, and r²SCAN+rVV10, optB88-vdW and RPBE are single points on those structures. optB88-vdW is close kin to rev-vdW-DF2, so their agreement shows little, and RPBE has no dispersion, so it binds large fragments too weakly. A star marks what is adsorbed. Each fragment is alone in its cell on a clean face, where a film that grows is crowded and rough. Energies are electronic, with no zero-point energy unless they say so. The slab is Rh48Si48, with its lowest 48 atoms held, in a cell of 1.58 nm² by 25 Å, with a dipole correction. Its k-mesh is 2×2 shifted for structures and 2×2 shifted for energies, which are extrapolated from a Gaussian smearing of 0.2 eV. Each energy had a search for lower electronic states. rev-vdW-DF2's also tested for a magnet, and the other methods have spin only where it found one. Wavenumbers are with the slab held still, so by the reduced mass the stretch of a bond to one of its atoms is too low, by up to about half where that atom is much the lighter. Reactants and products are each at their lowest found, and apart, from runs that aren't among those timed here. Free molecules and solids were relaxed in rev-vdW-DF2 too, in cells and meshes of their own, and each method has one cutoff for them and the slab. Atoms count as bonded within 1.22 times the sum of their covalent radii plus 0.1 Å, and hollows of different stacking aren't told apart.", "search": "The learned potential PET-MAD began 18 scans and 40 guesses with the bonds half made, and refined the lowest, which it also tried at 24 other places. Another learned potential climbed from 32 copies of the lowest tops. DFT tried 3 of the lowest paths, and a lower one may exist. Moves between sites and conformers are taken to be faster than the step. One calculator jumped between all these structures, which is the likely cause of any warning on its trajectory's energy.", "known_errors": ["Against 15 barriers of small molecules on Ru, Rh, Ir and NiAl, derived from measurements (three are those of functionals that match molecular beams, one of them RPBE), the mean absolute error was 0.41 eV (46% of the mean size) in rev-vdW-DF2, 0.50 (55%) in r²SCAN+rVV10, 0.35 (39%) in optB88-vdW and 0.16 (18%) in RPBE. On average rev-vdW-DF2 put the 7 from the gas 0.56 eV (77%) too low, the 5 splittings on the surface 0.29 eV (31%) too low and the 3 recombinations 0.28 eV (22%) too high. In rev-vdW-DF2, 29 differences between them of over 0.2 eV (0.87 on average) were 58% off, and 86% had the right sign. So rev-vdW-DF2 missed our pass mark (0.2 eV and 25%, with differences under 50% off and 85% right in sign). RPBE met it. Trends between faces are barely tested. No measured case had a halogen, a precursor or a large ligand, or was on Mo or a silicide.", "A random 162 steps were searched again on PET-MAD alone, about three times as hard and from another seed. In rev-vdW-DF2 its top was over 0.1 eV lower (about 14% of a typical barrier) in 24, and that much higher in 11. Only 10 of the lower ones were converged saddles that lead to the products, and those were at most 0.5 eV lower.", "As a test of the program alone, VASP made r²SCAN+rVV10 single points on the same structures for 1099 steps of smaller fragments without spin. Its barriers differed from our DFT code's by a mean 0.004 eV (0.6% of their mean size), and by at most 0.03."], "outcome": "The top is a saddle that was converged on DFT's forces, with a negative curvature along its mode. DFT relaxations from its two sides gave the structures before and after it. Those could stop at 0.05 eV/Å, so either may be a shelf and no true minimum.", "top_above_the_reactants_eV": {"rev-vdW-DF2": 1.4, "r²SCAN+rVV10": 1.49, "optB88-vdW": 1.52, "RPBE": 1.62, "range": "0.22 eV, 15% of their mean size (0.12 eV without RPBE)"}, "top_above_the_free_molecule_eV": {"rev-vdW-DF2": 0.51, "r²SCAN+rVV10": 0.45, "optB88-vdW": 0.61, "RPBE": 1.3, "range": "0.85 eV, 118% of their mean size (0.16 eV without RPBE)", "signs": "agree"}, "reaction_energy_eV": {"rev-vdW-DF2": 0.31, "r²SCAN+rVV10": 0.3, "optB88-vdW": 0.25, "RPBE": 0.21, "range": "0.10 eV, 37% of their mean size (0.06 eV without RPBE)", "signs": "agree"}, "rates": {"about": "By transition-state theory, at kT/h over the highest in free energy of the top and the two sides, with no tunnelling, diffusion or count of equivalent paths. Where two fragments meet, a constant is per site, and is to be multiplied by both coverages. The adsorbate's atoms vibrate harmonically on a rigid slab, with imaginary modes and those under 50 cm⁻¹ raised to that, which understates the entropy of what is loosely bound.", "°C": [200, 300, 400], "forward": {"rev-vdW-DF2_zero_point_change_to_the_top_eV": -0.17, "rev-vdW-DF2_prefactor_over_the_top_at_300_°C_per_s": "5.8e+11", "log10_rate_constant_per_s": {"rev-vdW-DF2": [-1.4, 0.9, 2.6], "r²SCAN+rVV10": [-2.3, 0.2, 1.9], "optB88-vdW": [-2.6, -0.1, 1.7], "RPBE": [-3.7, -1.0, 0.9], "range": [2.3, 1.9, 1.7], "range_without_RPBE": [1.2, 1.0, 0.9]}}, "backward": {"rev-vdW-DF2_zero_point_change_to_the_top_eV": -0.05, "rev-vdW-DF2_prefactor_over_the_top_at_300_°C_per_s": "1.2e+12", "log10_rate_constant_per_s": {"rev-vdW-DF2": [0.9, 2.8, 4.2], "r²SCAN+rVV10": [-0.1, 2.0, 3.5], "optB88-vdW": [-1.0, 1.3, 2.9], "RPBE": [-2.5, 0.1, 1.9], "range": [3.4, 2.7, 2.3], "range_without_RPBE": [1.9, 1.5, 1.3]}}, "from_the_gas": {"about": "Of an ideal gas that is trapped at every collision, and then either leaves or takes this step, on 15 sites a nm².", "collisions_per_site_and_s_at_10_Pa": [14000.0, 13000.0, 12000.0], "log10_chance_per_collision": {"rev-vdW-DF2": [-8.8, -7.9, -7.3], "r²SCAN+rVV10": [-8.2, -7.4, -6.9], "optB88-vdW": [-9.9, -8.8, -8.1], "RPBE": [-17.2, -14.9, -13.2], "range": [9.0, 7.5, 6.3], "range_without_RPBE": [1.7, 1.4, 1.2]}}}, "in_rev-vdW-DF2": {"apart": {"CH3OH*": "O to 1 Si", "CH2OH*": "C to 1 Si", "H*": "H to 1 Si"}, "along_the_path": {"before": {"eV_against_the_top_on_the_structures_mesh": -1.42, "parting_C1–H2_Å": 1.1, "bonded": "O to 1 Si"}, "top": {"eV_against_the_top_on_the_structures_mesh": 0.0, "parting_C1–H2_Å": 1.6, "bonded": "C to 1 Rh; H to 2 Rh; O to 1 Si"}, "after": {"eV_against_the_top_on_the_structures_mesh": -0.29, "parting_C1–H2_Å": 2.26, "bonded": "C to 1 Rh; H to 2 Rh; O to 1 Si"}}, "at_the_top": {"bonds_to_the_slab_Å": {"C1–Rh(s)": [2.32], "H2–Rh(s)": [1.73, 1.95], "O5–Si(s)": [1.98]}, "own_bonds_Å": {"C1–H3": 1.1, "C1–H4": 1.09, "C1–O5": 1.47, "O5–H6": 0.99}, "bader_charge_e": -0.21, "bader_charges_e": {"C1": 0.24, "H2": 0.01, "H3": 0.06, "H4": 0.07, "O5": -1.17, "H6": 0.58}, "work_function_eV": {"clean": 4.84, "with_it": 4.45}, "d_band_centre_of_the_bonded_atoms_when_clean_eV": -2.06, "largest_move_of_a_slab_atom_Å": 0.1, "wavenumbers_cm-1": "863i 110 155 198 275 432 594 634 748 833 1054 1136 1272 1389 1484 2990 3086 3386", "structure_Å": "C1 0.00 0.00 1.75; H2 0.74 -0.78 0.57; H3 0.77 -0.50 2.36; H4 -0.98 -0.15 2.20; O5 0.27 1.45 1.80; H6 1.24 1.61 1.74; Rh(s) -0.55 -0.29 -0.48; Rh(s) 2.08 -1.29 -0.75; Si(s) -0.35 2.11 0.04"}}, "notes": ["No barrier was sought between the gas and its adsorbed state."], "run_times": ["a search for a fragment's poses with the learned potential PET-MAD (102 atoms): 240 s on 16 vCPUs (AMD EPYC).", "a search for a step's saddles with the learned potential PET-MAD (102 atoms): 911 s on 16 vCPUs (AMD EPYC).", "rev-vdW-DF2 search for a saddle and its ends in our DFT code, with the learned potential PET-MAD choosing the steps (102 atoms): 1,235 s on 16 vCPUs (AMD EPYC).", "rev-vdW-DF2 relaxation of a slab in our DFT code (96 atoms): 34 s on 16 vCPUs (AMD EPYC).", "rev-vdW-DF2 single point on a slab in our DFT code, with a search for lower electronic states, 3 runs (96 to 102 atoms): 30 to 255 s each on 16 vCPUs (AMD EPYC).", "r²SCAN+rVV10 single point on a slab in our DFT code, with a search for lower electronic states, 2 runs (96 to 102 atoms): 138 to 263 s each on 16 vCPUs (AMD EPYC, Intel Xeon).", "optB88-vdW single point on a slab in our DFT code, with a search for lower electronic states, 2 runs (96 to 102 atoms): 26 to 199 s each on 16 vCPUs (AMD EPYC, Intel Xeon).", "RPBE single point on a slab in our DFT code, with a search for lower electronic states, 2 runs (96 to 102 atoms): 19 to 89 s each on 16 vCPUs (AMD EPYC, Intel Xeon).", "searches for saddles and their ends with a learned potential, and not DFT (102 atoms): 25 s on one shared H100.", "rev-vdW-DF2 force constants of an adsorbate by finite differences in our DFT code (102 atoms): 1,207 s on 16 vCPUs (AMD EPYC)."]}